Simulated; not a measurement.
{"formula": "Y6BSe5", "space_group": "C2/m", "property": "plasma frequency and Fermi velocity", "method": {"name": "r²SCAN", "program": "The DFT code and BoltzTraP2 26.3.1", "known_error": "In our tests on 28 metals, its plasma frequencies missed the measured ones by 13% in the median and were mostly too high, most of all in the magnets Fe and FeSn, at 1.7 and 2.6 times the measured."}, "notes": ["BoltzTraP2 interpolated the bands from 595 irreducible k-points. The sums over the Fermi surface are at 300 K, without spin–orbit coupling. The plasma frequency is Drude's, unscreened. All electrons are taken to have one mean free path λ, which isn't calculated. Correlations that make electrons heavier are left out."], "values": {"plasma_frequency_eV": 3.92, "rms_fermi_velocity_1e5_m_per_s": 6.05, "resistivity_times_mean_free_path_1e-16_ohm_m2": 20.2, "lowest_plasma_frequency_eV": 3.81, "highest_plasma_frequency_eV": 4.05, "resistivity_times_mean_free_path_along_best_axis_1e-16_ohm_m2": 18.2, "resistivity_times_mean_free_path_along_worst_axis_1e-16_ohm_m2": 22.0}, "structure": {"cell": {"a": 7.029, "b": 12.119, "c": 7.002, "beta": 109.48}, "sites": [["Y", "4i", 0.2236, 0, 0.7685], ["Y", "8j", 0.2268, 0.1513, 0.2287], ["B", "2a", 0, 0, 0], ["Se", "2d", 0, 0.5, 0.5], ["Se", "4g", 0, 0.3344, 0], ["Se", "4h", 0, 0.1742, 0.5]], "relaxed_in": "r²SCAN", "starting_structure": "a calculated one from the Alexandria database"}, "ground_state": {"method": "r²SCAN", "program": "dft", "energy_above_hull_meV_per_atom": 0, "magnetic_order": "none"}, "notes_on_the_results": {"notes": ["The plasma frequency is 4.05 eV along b, 3.89 at 2° from the normal to the bc plane and 3.81 at 2° from c, with a root mean square of 3.92. On their own k-mesh, these sums have 0.38 states per eV and atom at the Fermi level.", "The resistivity times λ is 18.2 × 10⁻¹⁶ Ω m² along b, 20.8 at 10° from [101] and 22.0 at 10° from [10−1], with a harmonic mean of 20.2."]}, "run_times": {"this_property": ["r²SCAN single point with band energies, 5 runs (12 atoms, 180 k-points): from 13 s (bands at 88 k-points) to 31 s (bands at 320 k-points) on 16 vCPUs (AMD EPYC), summing to 1.9 min.", "BoltzTraP2, band interpolation and Boltzmann transport, 3 runs (12 atoms, 4 bands): from 4 s (88 irreducible k-points) to 5 s (595 irreducible k-points) on 4 vCPUs (AMD EPYC), summing to 13 s.", "Together these used 32 vCPU-minutes."]}}